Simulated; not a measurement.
{"formula": "Ti3IrAl2N", "space_group": "Fd-3m", "property": "relaxed structure and formation energy", "method": {"name": "r²SCAN", "program": "dft", "known_error": "On alloys and other crystals with few anions or none in our tests, it missed measured formation enthalpies by 0.05 eV per atom and volumes by 1.5% on average. Its competing phases and elements may have used any of our builds. Put on one zero, their energies agreed within 0.13 meV per atom in nine of ten, but about one magnetic run in fifty ended in another state."}, "notes": ["A learned potential took the relaxation's first steps, and DFT finished it. No distortion of lower symmetry was looked for, except any that an order of spins or orbitals brings, so the crystal may be unstable against one.", "The hull is built from a list of measured and predicted phases of these elements, in the same method. Most of those were relaxed by a learned potential and then loosely by DFT, which in a few left the potential's cell as it was.", "In our tests the cohesive energies of 22 transition metals missed by 0.4 eV per atom on average, and a compound carries its elements' errors in proportion.", "The states at the Fermi level are averaged over about 0.1 eV.", "Our list of phases has no other structure of this formula, so none was compared."], "values": {"formation_energy_eV_per_atom": -1.19, "energy_above_hull_meV_per_atom": 0, "cohesive_energy_eV_per_atom": 5.93, "band_gap_eV": 0.0, "states_at_fermi_level_per_eV_per_atom": 0.47, "unenhanced_sommerfeld_coefficient_mJ_per_K2_per_mol_of_atoms": 1.11, "density_g_per_cm3": 7.1, "volume_Å3_per_atom": 13.5, "magnetic_order": "none", "formation_energy_with_spin_orbit_eV_per_atom": -1.19, "band_gap_with_spin_orbit_eV": 0.0, "states_at_fermi_level_with_spin_orbit_per_eV_per_atom": null, "dimensions_of_bonding": 3, "is_polar": false, "nearest_neighbours_Å": {"Ti–N": 2.14, "Ir–Al": 2.49}, "neighbours": {"Ti": "2 N at 2.14 Å (143° apart), 4 Al (2 at 2.69 and 2 at 2.98 Å), 2 Ir at 2.98 Å and 8 Ti (4 at 2.99 and 4 at 3.06 Å)", "Ir": "6 Al at 2.49 Å and 6 Ti at 2.98 Å [icosahedron]", "Al": "3 Ir at 2.49 Å, 6 Ti (3 at 2.69 and 3 at 2.98 Å) and 3 Al at 2.75 Å", "N": "6 Ti at 2.14 Å [NTi₆ octahedron]"}, "lowest_mixture_of_other_formulas": [{"formula": "Ti13Ir8Al9", "space_group": "R3m", "share_of_atoms": 0.357, "formation_energy_eV_per_atom": -0.921, "structure_is_by_analogy": true}, {"formula": "AlTi4N3", "space_group": "P6_3/mmc", "share_of_atoms": 0.265, "formation_energy_eV_per_atom": -1.639, "structure_is_from": "the Materials Project"}, {"formula": "Ti8Ir7Al15", "space_group": "Imm2", "share_of_atoms": 0.204, "formation_energy_eV_per_atom": -0.896, "structure_is_by_analogy": true}, {"formula": "Ti2AlN", "space_group": "P6_3/mmc", "share_of_atoms": 0.173, "formation_energy_eV_per_atom": -1.288, "structure_is_from": "the Materials Project"}], "energy_above_that_mixture_meV_per_atom": -20}, "structure": {"origin_choice": 2, "cell": {"a": 11.477}, "sites": [["Ti", "48f", 0.4405, 0.125, 0.125], ["Ir", "16c", 0, 0, 0], ["Al", "32e", 0.2098, 0.2098, 0.2098], ["N", "16d", 0.5, 0.5, 0.5]], "relaxed_in": "r²SCAN", "before_relaxation": {"source": "a guess, made by putting other elements into another crystal's structure, and relaxing or resizing it with learned potentials", "space_group": "Fd-3m", "origin_choice": 2, "cell": {"a": 11.493}, "sites": [["Ti", "48f", 0.4396, 0.125, 0.125], ["Ir", "16c", 0, 0, 0], ["Al", "32e", 0.21, 0.21, 0.21], ["N", "16d", 0.5, 0.5, 0.5]]}}, "notes_on_the_results": {"notes": ["The values with spin–orbit coupling rest on a further run, with no atom moved. All the others leave it out. The states vary steeply with energy near the Fermi level, so their average can be far from the density at that level itself.", "The formation energy is relative to ω-Ti (lower in r²SCAN than its usual form), fcc Ir, fcc Al and N₂ molecules.", "The relaxed crystal is itself among the listed phases, one built by analogy with a form of Ti₃NiAl₂N.", "No lower state came from starting with parallel or opposed spins."]}, "run_times": {"relaxation_and_ground_state": ["The learned potential PET-MAD, first guess at the structure, which DFT may not use (28 atoms): 14 s on 4 vCPUs (AMD EPYC).", "r²SCAN single point, 4 runs (28 atoms): from 17 s (3×3×3 k-mesh, spin-polarised) to 29 s (6×6×6 k-mesh) on 4 vCPUs (AMD EPYC), summing to 81 s.", "r²SCAN single point, 9 runs (spin-polarised, light settings): from 8 s (28 atoms, 5×5×5 k-mesh) to 51 s (56 atoms, 54 k-points) on 16 vCPUs, summing to 2.7 min.", "r²SCAN relaxation (28 atoms, 5×5×5 k-mesh, 5 steps): 9 s on 16 vCPUs (AMD EPYC).", "r²SCAN single point with band energies (28 atoms, 5×5×5 k-mesh, bands at 29 k-points): 13 s on 16 vCPUs (AMD EPYC).", "r²SCAN single point with density of states (28 atoms, 4×4×4 k-mesh, 8×8×8 k-mesh for the density of states): 11 s on 16 vCPUs (AMD EPYC).", "r²SCAN+SOC single point with density of states (28 atoms, 4×4×4 k-mesh, 8×8×8 k-mesh for the density of states): 34 s on 16 vCPUs (AMD EPYC).", "Together these used 67 vCPU-minutes."]}}